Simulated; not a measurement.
{"material": "amorphous Ga₅₄In₂₆Zn₂₀ oxide", "nominal_atomic_percent": {"Ga": 22.5, "In": 10.83, "O": 58.33, "Zn": 8.33}, "how_its_cells_were_made": "The learned potential PET-MAD-S 1.6 cooled 6 melts of about 102 atoms (starting temperature 3000 to 3300 K) at 67 to 73 K/ps, with its pressure corrected to DFT's, to 45% of their starting temperature, and then to 300 K in a few ps. VASP, in r²SCAN+rVV10 without spin, then relaxed each glass's atoms and volume at 0 K. Springs kept the hot anions from pairing. So fast a quench leaves more disorder than a real glass has, and the composition may really crystallise or unmix.", "cell": "Number 2 of 6. One cell's values scatter about the glass's.", "atoms_in_the_cell": {"Ga": 23, "In": 11, "O": 60, "Zn": 9}, "structure": {"method": "A learned potential's quench, last relaxed in r²SCAN+rVV10 by our DFT code.", "cubic_cell_side_angstrom": 10.864, "positions_angstrom": {"Ga": [[0.81, 0.06, 0.82], [5.36, 7.4, 0.21], [7.38, 6.35, 2.02], [6.15, 6.51, 5.82], [0.27, 1.88, 8.81], [6.21, 4.11, 4.32], [7.81, 8.04, 9.1], [1.81, 6.39, 1.5], [5.9, 10.72, 10.01], [1.85, 7.83, 6.28], [8.21, 3.86, 7.13], [8.05, 0.9, 7.81], [5.01, 1.41, 3.99], [10.38, 0.26, 3.29], [9.05, 5.29, 4.78], [8.55, 9.47, 0.88], [6.79, 1.44, 1.64], [3.67, 1.64, 1.09], [4.17, 3.3, 9.31], [0.09, 10.7, 6.43], [1.34, 3.62, 10.66], [1.3, 4.97, 4.37], [10.03, 5.79, 0.35]], "In": [[2.06, 1.71, 3.96], [0.29, 5.39, 7.75], [10.61, 8.11, 3.37], [8.73, 8.57, 5.94], [10.84, 8.33, 8.97], [3.54, 4.15, 6.27], [9.84, 3.1, 2.34], [7.79, 0.6, 4.71], [4.78, 8.46, 8.08], [2.72, 9.4, 3.2], [3.09, 9.25, 10.78]], "O": [[1.09, 9.61, 10.26], [3.98, 7.51, 9.82], [9.78, 4.54, 6.43], [2.02, 3.41, 5.09], [7.62, 5.22, 3.47], [7.89, 4.4, 8.79], [5.9, 0.32, 5.55], [9.13, 8.73, 10.2], [4.94, 5.54, 4.74], [8.17, 2.56, 0.99], [5.04, 2.94, 5.39], [2.96, 2.69, 10.6], [6.78, 6.88, 10.06], [9.78, 10.8, 1.31], [1.63, 5.83, 6.0], [1.61, 7.19, 8.12], [7.47, 10.86, 0.27], [4.07, 10.31, 9.18], [5.48, 6.57, 7.49], [0.63, 1.67, 2.41], [2.41, 5.6, 3.05], [4.61, 8.51, 3.58], [8.33, 5.38, 0.82], [8.99, 10.67, 6.62], [10.48, 6.28, 9.55], [2.85, 7.91, 1.55], [5.34, 1.32, 0.43], [5.28, 9.25, 0.54], [3.52, 0.19, 4.33], [7.27, 4.93, 5.85], [0.76, 9.79, 2.53], [0.83, 3.63, 8.81], [10.75, 4.13, 0.79], [5.55, 4.12, 10.12], [2.72, 0.05, 1.21], [0.01, 6.91, 1.62], [6.47, 1.1, 8.65], [3.92, 2.18, 7.82], [1.58, 8.11, 4.45], [9.34, 1.57, 8.88], [9.1, 1.62, 3.59], [0.57, 0.52, 4.87], [7.77, 8.22, 2.01], [3.54, 4.71, 8.23], [2.13, 5.35, 0.03], [0.49, 1.62, 10.62], [6.4, 0.15, 2.97], [10.46, 4.58, 3.74], [9.24, 9.75, 4.11], [1.12, 0.76, 7.67], [0.3, 8.95, 6.83], [3.52, 8.76, 6.49], [6.56, 9.34, 8.71], [3.75, 2.3, 2.78], [9.56, 7.04, 4.79], [8.94, 7.64, 7.75], [7.72, 2.2, 6.48], [6.68, 8.22, 5.51], [5.54, 6.43, 1.75], [6.4, 2.6, 3.26]], "Zn": [[2.95, 0.56, 8.16], [4.16, 6.59, 3.21], [7.44, 3.91, 10.63], [6.2, 5.43, 8.83], [5.6, 1.72, 6.94], [2.78, 6.12, 9.26], [4.95, 9.47, 5.26], [9.12, 1.23, 10.77], [6.0, 9.2, 2.41]]}}, "density": {"method": "The volume that VASP's r²SCAN+rVV10 gave after the learned potential's quench.", "known_error": "It was 4% from the measured density (root mean square) in 45 oxide glasses and dense films.", "g_per_cm3": 5.72}, "thermal_conductivity": {"method": "Calculated by the harmonic theory of Allen and Feldman, in r²SCAN+rVV10 without spin, by our plane-wave PAW DFT code. That relaxed the cell's atoms again at its volume, to 0.003 eV/Å, and found its force constants by perturbation theory, at 500 eV and Γ. They were interpolated to 4×4×4 wavevectors, with the long-ranged forces of the Born charges. A mode's diffusivity sums its couplings to the others by the heat flux, and we gave that sum's delta function a Gaussian's standard deviation of 0.97 meV, which is four spacings of the lower half of the modes. The modes have Bose–Einstein statistics, and the structure is frozen at every temperature. Anharmonicity, the long free paths of sound waves, any electrons' heat and a film's interfaces are left out.", "known_error": "It usually reads low, and it failed its check on films. For about 55 bulk oxide glasses at room temperature, it gave a median 0.8 of the measured value, and 0.65 to 1.1 for eight in ten. About a quarter of those were measured as diffusivities, which we multiplied by our own heat capacities. For 19 oxide and nitride films the median was 0.8 too, but that range was 0.5 to 1.6, and it predicted the changes between one laboratory's films no better than assuming none. In–Zn and In–Ga–Zn oxides read 0.45 to 0.75, and no oxide of Hf or Zr could be checked. Other temperatures are nearly unchecked, and the cold values can be much lower still, as Si₃N₄'s was at 100 K.", "at_300_k_w_per_m_k": 0.815, "along_x_y_and_z_at_300_k_w_per_m_k": [0.838, 0.783, 0.825], "by_temperature_w_per_m_k": {"100 K": 0.471, "150 K": 0.614, "200 K": 0.707, "250 K": 0.771, "300 K": 0.815, "400 K": 0.87, "500 K": 0.899, "600 K": 0.917}}, "dielectric_response": {"method": "Perturbation theory in r²SCAN+rVV10 by our DFT code, on a shifted 2×2×2 mesh, with the ions' part from the harmonic modes at Γ. One soft mode can dominate that part in a cell.", "known_error": "These weren't themselves checked against measurements. In 356 oxide cells both constants were a median 2% above those of a method in VASP, whose static constant erred by about 25% against measured oxides. That one was 1.6 to 1.8 times too high for five of nine films with much La or Zr, and only 0.4 to 0.6 of the four highest measured constants, those of Nb₂O₅, SrTa₂O₆, LaLuO₃ and a bismuth borate.", "electronic_dielectric_constant": 3.9, "static_dielectric_constant": 13.5, "mean_born_charges_e": {"Ga": 2.91, "In": 3.23, "O": -2.03, "Zn": 2.13}}, "run_times": ["r²SCAN+rVV10 relaxation, perturbation theory with a field and Allen–Feldman sums in our DFT code (103 atoms): 677 s on 16 vCPUs (AMD EPYC)."]}